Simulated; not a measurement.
{"formula": "Cs2Y2ZrSe6", "space_group": "C2/m", "property": "spin–orbit splittings at the band edges", "method": {"name": "r²SCAN with spin–orbit coupling", "program": "dft", "known_error": "In our tests on 11 semiconductors with no atom heavier than tellurium, r²SCAN's split-off energies were typically 5% under the measured ones (in Carrier and Wei, arXiv:cond-mat/0403409), while its gaps are usually too narrow, and its spin splittings have had only one test against measurement (Sakano et al., arXiv:1205.3005)."}, "notes": ["The bands, and so the gap, were made self-consistent with spin–orbit coupling, with no atom moved.", "The crystal has an inversion, which with time reversal keeps every level twofold, so no band's spins are split.", "Coordinates of k are in the reciprocal axes of the conventional cell.", "The remaining notes are on the crystal's structure and ground state.", "The gap in r²SCAN+rVV10 is typically 20 to 30% too narrow, by our tests."], "caution": "Some of these results are doubtful; see the notes after them.", "values": {"r²SCAN_gap_without_the_coupling_eV": 1.78, "r²SCAN_gap_with_the_coupling_eV": 1.65, "valence_top_at": "Γ", "conduction_bottom_at": "zone-boundary point k = (0, 1, 0)", "valence_spin_splitting_meV": 0, "valence_spin_splitting_coefficient_α_eV_Å": 0, "conduction_spin_splitting_meV": 0, "conduction_spin_splitting_coefficient_α_eV_Å": 0}, "structure": {"cell": {"a": 7.044, "b": 12.16, "c": 8.813, "beta": 106.02}, "sites": [["Cs", "4g", 0, 0.1701, 0], ["Y", "4h", 0, 0.333, 0.5], ["Zr", "2c", 0, 0, 0.5], ["Se", "4i", 0.2556, 0, 0.3177], ["Se", "8j", 0.2233, 0.1582, 0.6836]], "relaxed_in": "r²SCAN+rVV10", "starting_structure": "a calculated one from the Alexandria database"}, "ground_state": {"method": "r²SCAN+rVV10", "program": "dft", "energy_above_hull_meV_per_atom": 0, "magnetic_order": "none"}, "notes_on_the_results": {"notes": ["Without the coupling, the valence edge at Γ has three levels within 461 meV. With it, the second pair of levels there lies 197 meV lower than the first, and the third 692 meV lower. The closest fit to one threefold level has a split-off energy of 416 meV. That doesn't count as a value, since levels so far apart may be unrelated, and fit by chance.", "Without the coupling, the conduction edge isn't a threefold level that lies clear of the other bands, so it gets no split-off energy."]}, "run_times": {"this_property": ["r²SCAN single point, 2 runs (11 atoms): 10 s (24 k-points) and 39 s (108 k-points) on 4 vCPUs (Intel Xeon).", "r²SCAN single point with band energies (11 atoms, 24 k-points, bands at 77 k-points): 9 s on 16 vCPUs (AMD EPYC).", "r²SCAN single point with band energies (11 atoms, 24 k-points, bands at 10 k-points): 13 s on 4 vCPUs (Intel Xeon).", "r²SCAN+SOC single point with band energies (11 atoms, 24 k-points, with a search for the band edges over many further k-points): 14 s on 16 vCPUs (AMD EPYC).", "Together these used 10 vCPU-minutes."]}}